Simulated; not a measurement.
{"formula": "Nb3FeRu2", "space_group": "Cmmm", "property": "altermagnetism and spin splitting", "method": {"name": "r²SCAN", "program": "dft", "known_error": "Its classing of a given order agreed with a second analysis for all 137 antiferromagnets in our tests, so it is as sure as the calculated order and structure."}, "notes": ["The remaining notes are on the crystal's structure and ground state.", "r²SCAN puts the magnetic metals Cr, Fe and Co too low in energy beside many of their compounds, so one that has been made can seem unstable, most of all where that element is among its competing phases.", "r²SCAN can give a metal moments that are too large, or that the real one lacks, and can choose the wrong order."], "caution": "The crystal's structure or ground state is in some doubt; see the notes after the results.", "structure": {"cell": {"a": 4.411, "b": 13.293, "c": 6.327}, "sites": [["Nb", "4k", 0, 0, 0.2468], ["Nb", "8n", 0, 0.3299, 0.2409], ["Fe", "4i", 0, 0.1634, 0], ["Ru", "2b", 0.5, 0, 0], ["Ru", "2c", 0.5, 0, 0.5], ["Ru", "4j", 0, 0.1651, 0.5]], "relaxed_in": "r²SCAN", "starting_structure": "a calculated one from the Alexandria database"}, "values": {"is_altermagnet": false, "largest_spin_moment_within_a_sphere_μB": 2.33}, "ground_state": {"method": "r²SCAN", "program": "dft", "energy_above_hull_meV_per_atom": 55, "magnetic_order": "antiferromagnetic", "kind_of_order_is_decided_in_this_method": false}, "notes_on_the_results": {"notes": ["In the calculated order, spins are opposed in half of the Fe–Fe pairs at 3.19 Å and in none at 4.34 Å. The real crystal's pattern can be another.", "It isn't an altermagnet, since a translation takes one spin's atoms to the other's, which makes the two spins' bands the same at every k-point. None of the orders that were searched is one.", "The remaining notes are on the crystal's structure and ground state.", "The magnetic order is undecided, since the lowest states are too close to rank with confidence."]}}